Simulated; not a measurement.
{"material": "amorphous La₅₀Ti₅₀", "nominal_atomic_percent": {"La": 50.0, "Ti": 50.0}, "how_its_cells_were_made": "The learned potential PET-MAD-S 1.6 cooled 6 melts of about 100 atoms (starting temperature 1400 to 1500 K) at 11 to 12 K/ps, with its pressure corrected to DFT's, to 45% of their starting temperature, and then to 300 K in a few ps. VASP, in r²SCAN at one k-point, without spin, then relaxed each glass's atoms and volume at 0 K. So fast a quench leaves more disorder than a real glass has, and the composition may really crystallise or unmix.", "caution": "Some of these results are doubtful; see the notes after them.", "cell": "Number 5 of 6. One cell's values scatter about the glass's.", "atoms_in_the_cell": {"La": 50, "Ti": 50}, "structure": {"method": "A learned potential's quench, relaxed in r²SCAN by VASP.", "cubic_cell_side_angstrom": 13.926, "positions_angstrom": {"La": [[6.52, 9.07, 7.31], [12.39, 7.08, 5.1], [1.39, 4.48, 12.85], [10.69, 9.02, 10.55], [13.14, 3.27, 9.44], [13.48, 8.16, 8.41], [8.81, 10.07, 13.58], [11.75, 7.18, 0.5], [9.98, 9.51, 7.24], [12.78, 6.25, 11.32], [0.78, 8.75, 11.99], [9.42, 3.1, 10.4], [6.26, 12.17, 1.03], [6.54, 9.85, 3.74], [12.13, 3.5, 5.43], [4.56, 1.67, 1.58], [7.51, 6.2, 8.86], [9.31, 6.08, 11.88], [2.38, 2.42, 8.42], [4.87, 2.84, 5.5], [10.1, 5.12, 2.84], [1.75, 7.52, 1.22], [1.36, 5.68, 7.08], [3.57, 1.6, 11.74], [11.96, 1.08, 2.58], [10.71, 5.9, 8.24], [1.07, 1.86, 5.58], [7.95, 7.6, 1.48], [2.63, 4.66, 3.69], [7.91, 3.92, 0.2], [8.59, 1.73, 2.77], [9.71, 12.49, 2.48], [7.15, 0.88, 12.59], [8.53, 3.49, 6.18], [4.68, 6.06, 6.87], [12.96, 11.86, 10.82], [1.19, 2.2, 1.73], [12.08, 10.41, 13.78], [5.72, 4.37, 11.21], [4.38, 5.12, 0.32], [6.31, 4.75, 3.0], [10.29, 9.17, 3.35], [13.46, 5.21, 2.39], [2.79, 5.76, 10.17], [0.31, 1.11, 12.06], [10.44, 13.92, 13.09], [6.18, 0.03, 4.36], [11.64, 3.35, 13.49], [5.97, 2.27, 8.59], [8.02, 6.59, 5.31]], "Ti": [[3.22, 10.29, 10.85], [1.71, 12.01, 12.22], [2.87, 8.51, 8.54], [7.95, 0.41, 6.98], [10.01, 11.95, 10.56], [3.77, 7.82, 12.61], [13.68, 13.07, 0.35], [4.45, 7.21, 3.68], [4.1, 11.76, 5.29], [10.25, 12.96, 7.82], [10.26, 1.75, 7.86], [8.6, 0.08, 9.72], [8.06, 11.44, 8.82], [3.03, 0.08, 4.37], [5.71, 9.64, 12.45], [3.57, 10.55, 13.91], [13.72, 8.99, 2.98], [3.91, 9.01, 5.69], [11.48, 0.43, 9.9], [7.4, 11.89, 11.45], [1.54, 12.68, 6.6], [4.53, 12.48, 12.2], [5.57, 10.75, 9.89], [12.91, 11.45, 2.8], [2.58, 13.31, 0.33], [1.0, 13.26, 2.71], [0.58, 13.74, 8.99], [8.41, 12.06, 5.61], [6.44, 7.09, 12.63], [13.04, 10.24, 5.36], [6.1, 12.26, 7.28], [10.29, 0.42, 5.39], [5.79, 13.49, 9.91], [3.65, 12.01, 2.54], [13.25, 13.16, 4.98], [3.06, 13.0, 9.83], [3.98, 13.91, 7.1], [1.26, 11.0, 1.24], [1.51, 9.78, 6.54], [5.18, 8.03, 10.26], [7.65, 9.16, 10.57], [3.58, 11.07, 7.89], [12.6, 0.73, 7.28], [3.33, 9.4, 2.99], [1.19, 10.86, 9.01], [1.73, 7.74, 4.6], [11.0, 11.7, 5.24], [5.06, 8.26, 1.01], [1.52, 11.0, 4.1], [12.87, 11.84, 7.62]]}}, "density": {"method": "The volume that VASP's r²SCAN gave after the learned potential's quench.", "known_error": "Against 31 measured amorphous metals it was 3% high on average, and its root-mean-square error in a change was 9%.", "g_per_cm3": 5.74}, "resistivity": {"method": "Calculated by the Kubo–Greenwood formula, in r²SCAN without spin, by our plane-wave PAW DFT code, at 500 eV on a shifted 3×3×3 mesh. The formula's delta function is broadened to a half-width of 0.1 eV at 1/e of its height. The conductivity is averaged over the axes. The structure is VASP's relaxed one, with no thermal motion, so the temperature enters only by the Fermi function. Spin–orbit coupling, localisation beyond the cell, and a real sample's impurities, voids and surfaces are left out.", "known_error": "It narrowly missed our bar on 93 measured amorphous metals with under 40% of Mn, Fe and Co. It was about 10% low on average, and the root-mean-square error of the logarithm was 26% (32% among films), against 53% for one constant. By a split made afterwards, the 71 that are based on transition metals give 21% against 28%, with 83% of clearly different pairs in the right order, where our bar is 85%. All ten that measure over 300 µΩ cm came out at 0.4 to 0.7 of that. Only one of the 93 held nitrogen, and none was a boride or phosphide of an early transition metal.", "cautions": ["Some of these results are doubtful; see the notes after them."], "at_300_k_microohm_cm": 148.0, "at_other_broadenings_microohm_cm": {"0.05 eV": 149.0, "0.2 eV": 143.0, "0.4 eV": 137.0}, "notes_on_the_results": {"cautions": ["In this cell, the program found no broadening at which the conductivity is level at 300 K.", "Among the checked alloys that were calculated at 100 to 200 µΩ cm, one constant did as well as this method (22%), so a small difference from another such alloy may not be real."]}}, "density_of_states": {"method": "Our sums over the same levels, in r²SCAN without spin, by our plane-wave PAW DFT code, each broadened by exp(−x²/s²) with s = 0.15 eV, and counting both spins.", "known_error": "It wasn't checked against measurements. A measured Sommerfeld coefficient is larger than the bare one, by the electrons' coupling to vibrations and spins.", "at_the_fermi_level_per_ev_and_atom": 1.3}, "notes_on_the_results": {"caution": ["Some or all of this alloy's cells have partly unmixed, into domains about as wide as a cell. So the values can depend on the cell's size, and needn't be a uniform glass's."]}, "run_times": ["r²SCAN ground state and Kubo–Greenwood sums in our DFT code (100 atoms): 817 s on 16 vCPUs (AMD EPYC)."]}